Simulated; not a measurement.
{"formula": "YbCuGa3", "space_group": "C2/m", "property": "optical response and colour of a metal", "method": {"name": "r²SCAN", "program": "dft", "known_error": "In our tests on 21 metals, its reflectance near 633 nm missed the measured one by 4 percentage points in the median, but by 19 to 28 in copper, TiN and AuAl₂, and in an earlier test by 38 in VN."}, "notes": ["The spectrum is that of independent particles, without local fields or spin–orbit coupling. The free electrons' damping isn't calculated, but taken as 0.1 eV. The transitions between bands are smeared by 0.1 eV, and their lifetimes, which would smooth peaks and dips, are left out.", "A reflectance is a flat surface's at normal incidence, and the colour is that of its mirror reflection in daylight. They and ε are means over polarisations. The film is free-standing and has that mean ε, and the sunlight is AM1.5G. The sphere is far smaller than the wavelength, and a value for a range is a mean over photon energy. The dip is the lowest clear local minimum from 390 to 750 nm, and its place is only rough.", "r²SCAN puts the filled d bands of Cu too high, so any transitions from them begin too low, in a true metal by some tenths of an eV. Correlation, which makes the electrons of a narrow f band heavier, is left out, so the real plasma energies are probably lower. r²SCAN misplaces the f levels of Yb, so the transitions from or to them are unreliable.", "The lowest plasmon is taken as the first energy at which ε₁ rises through zero with an ε₂ under 2, or under 5 if that zero is sharp. The strongest peak of energy loss can lie far higher. Over 8 eV ε₁ often grazes zero, so the plasmon can be many eV wide, and another zero could have counted. Its energy hasn't been tested against measurement.", "The remaining notes are on the crystal's structure and ground state.", "A real form can lie above another if it is made at high pressure or temperature. DFT can also misrank two forms, as r²SCAN puts rutile above anatase, and hcp Co above bcc.", "r²SCAN binds trivalent Yb too weakly, by about 0.6 eV for each Yb atom beyond its usual error, and divalent YbCl₂ by 0.4, in our tests against measurement. It also puts Yb's filled 4f levels too high, which narrows the gap of a compound of divalent Yb or closes it."], "caution": "The crystal's structure or ground state is in some doubt; see the notes after the results.", "values": {"unscreened_plasma_energy_of_free_electrons_eV": 5.04, "least_unscreened_plasma_energy_over_polarisations_eV": 4.86, "polarisation_of_plasmon_and_onset": "none, as they are those of the mean ε", "lowest_plasmon_eV": 13.83, "interband_onset_eV": null, "reflectance_percent": {"450 nm": 52, "550 nm": 58, "633 nm": 54, "650 nm": 53}, "permittivity_at_633_nm": {"ε1": -0.84, "ε2": 22}, "dip_in_reflectance": {"wavelength_nm": 420, "reflectance_percent": 50}, "interband_ε2": {"0.5 eV": 97, "0.75 eV": 73, "1 eV": 33, "1.25 eV": 20, "1.5 eV": 16, "2 eV": 22, "3 eV": 16, "5 eV": 6.5}, "plasmonic_quality_−ε1/ε2_at_633_nm": 0.04, "colour_CIELAB": {"L*": 80, "a*": -3, "b*": 4, "C*": 5}, "sunlight_absorbed_by_an_opaque_piece_percent": 36, "daylight_through_a_10_nm_film_percent": 22, "width_of_hyperbolic_range_eV": 0.0, "absorption_of_a_small_sphere_in_water_um2_per_um3": {"400 to 700 nm": 15, "700 to 1350 nm": 6.0}, "mean_interband_ε2_from_800_to_2500_nm": 45}, "structure": {"cell": {"a": 11.395, "b": 4.087, "c": 8.203, "beta": 111.46}, "sites": [["Yb", "2a", 0, 0, 0], ["Yb", "2c", 0, 0, 0.5], ["Cu", "4i", 0.3833, 0, 0.1892], ["Ga", "4i", 0.2557, 0, 0.3703], ["Ga", "4i", 0.2448, 0, 0.8778], ["Ga", "4i", 0.3958, 0, 0.7002]], "relaxed_in": "r²SCAN", "starting_structure": "a measured one from the Crystallography Open Database"}, "ground_state": {"method": "r²SCAN", "program": "dft", "energy_above_hull_meV_per_atom": 7, "magnetic_order": "none"}, "notes_on_the_results": {"notes": ["The free electrons' plasma energy is 5.04 eV (5.3 along b, 5.0 at 25° from a and 4.9 at 47° from c). The mean ε₁ first rises through zero at 1.79 eV, but with an ε₂ of 19 that is too damped to count as a plasmon. The lowest zero that is sharp, or has little loss, is the plasmon at 13.83 eV.", "Up to 8 eV, the mean ε₂ of the transitions between bands has local peaks of 22 at 2.0 eV and 18 at 3.3 eV. It is already over 1 at 0.3 eV, the lowest energy that is looked at, so no onset is given. A clear window, in which it stays under 1 just above the plasmon, is looked for only where the plasmon lies under 5 eV.", "At 633 nm, by axis, ε is −5.6 + 28i at 4° from c, 0.44 + 28i along b and 2.6 + 12i nearly perpendicular to the bc plane. Depending on the polarisation, the reflectance runs from 41 to 63%, a contrast of 22 points.", "Between 0.5 and 5 eV, a small sphere of it in water absorbs with its most prominent peak at 1.73 eV, where its cross-section for each volume is 12 μm² per μm³ and ε is −3.4 + 9.9i for the polarisation that absorbs most. By 5 eV that cross-section has risen further, to 76. The sphere's plasmon needs ε₁ near −3.5 and a small ε₂.", "From 1.68 eV to 3.29 eV, ε₁ is negative for one polarisation and positive for another. But to count as hyperbolic it has to be larger in size than ε₂ in both, and no such range is 0.05 eV wide. Within that stretch it comes nearest at 2.08 eV, where ε is −8.5 + 25i along c and 4.1 + 14i perpendicular to the bc plane.", "The remaining notes are on the crystal's structure and ground state.", "Its volume ends 6% smaller than in the measured structure from which it began, which is beyond the usual error.", "The crystal lies 7 meV per atom above another structure of this formula, one built by analogy with a form of SmCuGa₃, in space group I4mm.", "Spin–orbit coupling takes the ground state's density of states at the Fermi level from 0.49 to 0.82 per eV per atom. So large a change may come from a sharp peak, and is then unreliable."]}, "run_times": {"this_property": ["r²SCAN single point with independent-particle optics (10 atoms, 392 k-points, 63 empty bands): 26 min on 16 vCPUs (AMD EPYC)."]}}